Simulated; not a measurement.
{"formula": "Zr2Te3", "space_group": "R-3", "property": "plasma frequency and Fermi velocity", "method": {"name": "r²SCAN+rVV10", "program": "The DFT code and BoltzTraP2 26.3.1", "known_error": "In our tests on 28 metals, its plasma frequencies missed the measured ones by 13% in the median and were mostly too high, most of all in the magnets Fe and FeSn, at 1.7 and 2.6 times the measured."}, "notes": ["BoltzTraP2 interpolated the bands from 371 irreducible k-points. The sums over the Fermi surface are at 300 K, without spin–orbit coupling. The plasma frequency is Drude's, unscreened. All electrons are taken to have one mean free path λ, which isn't calculated. Correlations that make electrons heavier are left out."], "values": {"plasma_frequency_eV": 2.5, "rms_fermi_velocity_1e5_m_per_s": 3.97, "resistivity_times_mean_free_path_1e-16_ohm_m2": 32.3, "lowest_plasma_frequency_eV": 0.82, "highest_plasma_frequency_eV": 3.01, "resistivity_times_mean_free_path_along_best_axis_1e-16_ohm_m2": 22.5, "resistivity_times_mean_free_path_along_worst_axis_1e-16_ohm_m2": 240}, "structure": {"cell": {"a": 6.984, "c": 20.132}, "sites": [["Zr", "3a", 0, 0, 0], ["Zr", "3b", 0, 0, 0.5], ["Zr", "6c", 0, 0, 0.1608], ["Te", "18f", 0.0024, 0.3486, 0.9214]], "relaxed_in": "r²SCAN+rVV10", "starting_structure": "a calculated one from the Materials Project"}, "ground_state": {"method": "r²SCAN+rVV10", "program": "dft", "energy_above_hull_meV_per_atom": 2, "magnetic_order": "none"}, "notes_on_the_results": {"notes": ["The plasma frequency is 3.01 eV in the ab plane and 0.82 along c, with a root mean square of 2.50.", "The resistivity times λ is 22.5 × 10⁻¹⁶ Ω m² in the ab plane and 240 along c, with a harmonic mean of 32.3."]}, "run_times": {"this_property": ["r²SCAN+rVV10 single point with band energies, 5 runs (10 atoms, 196 k-points): from 9 s (bands at 56 k-points) to 25 s (bands at 320 k-points) on 16 vCPUs (AMD EPYC), summing to 90 s.", "BoltzTraP2, band interpolation and Boltzmann transport, 3 runs (10 atoms, 5 bands): from 3 s (56 irreducible k-points) to 4 s (371 irreducible k-points) on 4 vCPUs (Intel Xeon), summing to 10 s.", "Together these used 25 vCPU-minutes."]}}